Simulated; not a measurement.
{"formula": "TiNbAlC", "space_group": "P-6m2", "property": "electric field gradients and quadrupole couplings", "method": {"name": "r²SCAN", "program": "dft", "known_error": "In our tests on 74 crystals, 83 quadrupole couplings of various elements lay typically 10% from the measured ones, and within 25% four times in five, though small ones can be far off."}, "notes": ["The gradients are for atoms at rest. Vzz is the tensor's principal value of largest size. A coupling is the size of eQVzz/h, for the isotope's tabulated quadrupole moment Q (Stone, IAEA, INDC(NDS)-0833, 2021). A site's number counts its element's sites in the structure's order."], "caution": "Some of these results are doubtful; see the notes after them.", "structure": {"cell": {"a": 3.069, "c": 13.878}, "sites": [["Ti", "2g", 0, 0, 0.3372], ["Nb", "2h", "1/3", "2/3", 0.1628], ["Al", "1a", 0, 0, 0], ["Al", "1d", "1/3", "2/3", 0.5], ["C", "2i", "2/3", "1/3", 0.256]], "relaxed_in": "r²SCAN", "starting_structure": "a calculated one from the Open Quantum Materials Database"}, "values": {"sites": {"Ti": {"Vzz_1e21_V_per_m2": 1.85, "asymmetry": 0.0, "isotope": "49Ti", "quadrupole_coupling_size_MHz": 11.1, "highest_NQR_line_MHz": 2.37}, "Nb": {"Vzz_1e21_V_per_m2": 4.68, "asymmetry": 0.0, "isotope": "93Nb", "quadrupole_coupling_size_MHz": 36.2, "highest_NQR_line_MHz": 6.04}, "Al1": {"Vzz_1e21_V_per_m2": -4.18, "asymmetry": 0.0, "Vzz_axis": "along c", "isotope": "27Al", "quadrupole_coupling_size_MHz": 14.8, "highest_NQR_line_MHz": 4.44}, "Al2": {"Vzz_1e21_V_per_m2": -4.25, "asymmetry": 0.0, "Vzz_axis": "along c", "isotope": "27Al", "quadrupole_coupling_size_MHz": 15.1, "highest_NQR_line_MHz": 4.52}, "C": {"Vzz_1e21_V_per_m2": 0.14, "asymmetry": 0.0}}}, "ground_state": {"method": "r²SCAN", "program": "dft", "energy_above_hull_meV_per_atom": 0, "magnetic_order": "none"}, "notes_on_the_results": {"notes": ["By Löwdin's projections, Al1's p orbital along the axis of Vzz holds 0.95 electrons, and the two across it 0.66 each on average; Al2's p orbital along the axis of Vzz holds 1.04 electrons, and the two across it 0.69 each on average. These counts move charge from anions to cations, so they compare only between sites with like neighbours, and to about 0.03 electron. In our tests such counts followed large changes of a gradient, but not always those of about 10%.", "At Ti, Nb and C, a coarser mesh of k-points may change the gradient by up to a quarter, or by 0.04 × 10²¹ V/m² where it is small."]}, "run_times": {"this_property": ["r²SCAN single point with electric field gradients (8 atoms, 4,374 k-points): 15 s on 16 vCPUs (AMD EPYC).", "r²SCAN single point with electric field gradients (8 atoms, 2,205 k-points): 22 s on 4 vCPUs (AMD EPYC).", "r²SCAN single point (8 atoms, 1,024 k-points): 21 s on 4 vCPUs (AMD EPYC).", "Together these used 6.9 vCPU-minutes."]}}